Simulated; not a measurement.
{"formula": "V3S", "space_group": "P4_2/nbc", "property": "vacancy", "of": {"defect": "S vacancy", "charge": 0}, "method": {"name": "r²SCAN supercell, relaxed in a fixed cell", "program": "dft", "known_error": "In 25 pure metals the vacancy's energy was 0.3 eV from the measured one on average and up to 1.1 eV off; no alloy or metallic compound was checked, and of magnetic compounds only two oxides, whose O vacancies were 0.3 and 0.9 eV too high."}, "notes": ["It is in a supercell of 96 atoms that repeats every 9.3 Å.", "In the compound the chemical potential of S is at most its element's, and wherever it is lower, the vacancy costs less by as much."], "caution": "Some of these results are doubtful; see the notes after them.", "values": {"formation_energy_with_its_atom_put_in_its_element_eV": 3.84, "the_same_with_no_atom_moved_eV": 4.15, "element_as": "orthorhombic S₈ (space group Fddd)", "change_of_net_moment_muB": 0.0}, "structure": {"origin_choice": 2, "cell": {"a": 9.277, "c": 4.624}, "sites": [["V", "8h", 0.6026, 0.25, 0], ["V", "8j", 0.0471, 0.0471, 0.25], ["V", "8j", 0.6603, 0.6603, 0.25], ["S", "8i", 0.541, 0.25, 0.5]], "relaxed_in": "r²SCAN", "starting_structure": "a calculated one from the Materials Project"}, "ground_state": {"method": "r²SCAN", "program": "dft", "energy_above_hull_meV_per_atom": 32, "magnetic_order": "none"}, "notes_on_the_results": {"notes": ["Relaxing moves the nearest atoms: 8 V by between 0.15 Å inwards and 0.01 Å outwards.", "A learned potential (PET-OMat) finds the crystal itself ready to distort, which may be its own error, so DFT started from the undistorted crystal. Other minima weren't looked for, and one may be lower."]}, "run_times": {"this_property": ["The learned potential PET-OMat, relaxations of a supercell with a vacancy (95 atoms, 1 defect position): 42 s on 16 vCPUs (AMD EPYC).", "r²SCAN relaxation in a fixed cell, 2 runs (18 k-points): 1.8 min (96 atoms, 4 steps) and 3.2 min (95 atoms, 6 steps) on 16 vCPUs (AMD EPYC).", "r²SCAN single point, 5 runs: from 31 s (32 atoms, 450 k-points) to 5.7 min (95 atoms, 150 k-points) on 16 vCPUs (AMD EPYC), summing to 15 min.", "r²SCAN single point (32 atoms, 54 k-points): 21 s on 4 vCPUs (AMD EPYC).", "Together these used 5.4 vCPU-hours.", "Its runs, timed or not, include those on the perfect crystal, but not any shared ones behind its element's energy."]}}